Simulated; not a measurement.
{"formula": "Mg2V2O7", "space_group": "P2_1/c", "property": "point defect", "of": {"defect": "Mg vacancy", "site": ["Mg", "4e", 0.3077, 0.1105, 0.1811]}, "method": {"name": "HSE06 supercell at one k-point, with the atoms held where r²SCAN left them after a search in PBEsol, and corrected for its size", "program": "VASP 6.6.1, with our DFT code for the band gap and the permittivities, and pydefect 0.10.1 for the correction"}, "notes": ["Only the nearest neighbours are listed, so longer bonds may be left out.", "In such a compound of V, HSE06's gap may be too wide as well as too narrow, and the levels' depths err with it.", "The remaining notes are on the crystal's structure and ground state.", "In our tests on thirteen oxides of pentavalent V, the gap in r²SCAN was from 13% narrower than the measured one to 30% wider, and more often wider."], "caution": "Some of these results are doubtful; see the notes after them.", "values": {"host_band_gap_eV": 4.78, "stable_charges": null, "transition_levels": [{"charges": "+3/+1", "above_valence_band_eV": null, "below_conduction_band_eV": null}, {"charges": "+1/-2", "above_valence_band_eV": null, "below_conduction_band_eV": null}]}, "structure": {"cell": {"a": 6.602, "b": 8.388, "c": 9.457, "beta": 100.71}, "sites": [["Mg", "4e", 0.1469, 0.1215, 0.4637], ["Mg", "4e", 0.3077, 0.1105, 0.1811], ["V", "4e", 0.1931, 0.02, 0.8143], ["V", "4e", 0.3595, 0.7419, 0.0308], ["O", "4e", 0.0288, 0.0781, 0.2472], ["O", "4e", 0.149, 0.6216, 0.9956], ["O", "4e", 0.1718, 0.1309, 0.9598], ["O", "4e", 0.2519, 0.1406, 0.6845], ["O", "4e", 0.3226, 0.6278, 0.652], ["O", "4e", 0.3917, 0.6297, 0.3767], ["O", "4e", 0.4295, 0.1307, 0.399]], "relaxed_in": "r²SCAN", "starting_structure": "a measured one from the Crystallography Open Database"}, "ground_state": {"method": "r²SCAN", "program": "our DFT code", "energy_above_hull_meV_per_atom": 0, "magnetic_order": "none"}, "notes_on_the_results": {"notes": ["Charges from +4 to −2 were calculated, in a supercell of 88 atoms whose images lie 10.5 Å apart. There, at one mean-value k-point, away from Γ, VASP relaxed 72 defect structures with PBEsol, and then, with r²SCAN, the best at each charge that the defect held. A relaxation stops, often at its first step in the second functional, once it is predicted to gain under 4 meV more in the first or 8 meV in the second, and that gain is counted. One that runs out of steps may have up to 50 meV left. The size correction (after Kumagai and Oba) uses a static permittivity of 7.2 to 9.2 by axis. Of two sites it is on the one that is lowest at a charge of −2, by 0.04 eV in PBEsol. Its other charges were started only there, and on another site its levels may differ.", "VASP then ran HSE06 on seven of the defect's structures and on the perfect cell, with the atoms held. Those are the states that were stable in r²SCAN or might become so, and the hybrid hasn't tested any other charge. The valence-band top is the perfect cell's highest level, moved by r²SCAN's step from its k-point to the true top, and the gap of 4.8 eV is HSE06's by our DFT code.", "The study in r²SCAN has these doubts. The closed shell at a charge of +2 came out unstable beside a stable open one, from whose structure it wasn't started. So a lower form or spin of it may have been missed, and its energy and levels aren't settled. The closed shell at a charge of 0 came out unstable beside a stable open one, from whose structure it wasn't started. So a lower form or spin of it may have been missed, and its energy and levels aren't settled. With the Fermi level at the valence-band top, V on Mg's site and a distant vacancy of V together cost 3.2 eV less, so there this vacancy may turn into such a pair. The hybrid ran only on its structures, so a level beside a charge of +2 and 0 isn't settled here either.", "As the Fermi level rises through the gap, the defect's charge seems to go from +3 to +1, then −2. (+3/+1) isn't settled, and came out 0.02 eV above the valence-band top and 4.76 eV below the conduction-band bottom. It takes more than one electron at once (negative U), and there the charge +2 lies 0.41 eV higher. (+1/−2) isn't settled, and came out 1.82 eV above the valence-band top and 2.96 eV below the conduction-band bottom. It takes more than one electron at once (negative U), and there the charge 0 lies 0.55 eV higher and −1 lies 0.40 eV higher.", "Counting from the valence-band top, the study from r²SCAN's energies, in the same gap, has (+3/+1) at 0.03 eV; (+1/−2) at 1.77 eV. Not all of that study's levels are settled.", "At a charge of −2, its 6 nearest O (at first 2.02 to 2.16 Å away) move about 0.15 Å outwards. At a charge of +1, with one unpaired electron and 86% of the atoms' spin on two O, one O atom nearby moves 2.6 Å towards the site, and then has 2 V at 1.79 Å, while one other O atom moves 2.3 Å, and two O have formed a bond of 1.32 Å. At a charge of +3, with one unpaired electron and 70% of the atoms' spin on two O, one O atom nearby moves 2.6 Å towards the site, and then has 2 V at 1.82 Å, while one other O atom moves 2.2 Å towards the site, and 3 atoms have between them formed 2 O–O bonds of 1.35 to 1.40 Å.", "At a charge of +3, HSE06 leaves a force of 2.4 eV/Å, net of any in the perfect cell, on an atom, so that state might gain up to some tenths of an eV by relaxing.", "At a charge of 0 or above, the vacancy's holes can bond the anions around it in many ways. So further starting structures brought those anions together, or moved one towards the empty site. The most promising new structures, if any, were also relaxed in r²SCAN, and count where it finds them clearly lower. A still lower one isn't ruled out. That near the valence-band top, and at so high a charge, (+3/+1) may not lie in the gap at all, given the error of the correction for the cell's size."], "on_the_method": {"known_error": "This sort of defect wasn't checked systematically, but donors' levels deeper than 0.1 eV were 0.3 eV from measured ones on average, and anion vacancies' 0.5 eV."}}, "run_times": {"this_property": ["Our DFT code, r²SCAN single point (44 atoms, 24 k-points): 8 s on 16 vCPUs (AMD EPYC).", "Our DFT code, HSE06 single point with band energies (44 atoms, 12 k-points, bands at 3 k-points): 3.8 min on 16 vCPUs (AMD EPYC).", "Our DFT code, r²SCAN single point with band energies (44 atoms, 36 k-points, bands at 4 k-points): 12 s on 16 vCPUs (AMD EPYC).", "Our DFT code, r²SCAN DFPT Γ-point phonons, permittivity and Born charges with their ground state (44 atoms, 24 k-points, further k-points of its own for the field's response): 3.5 min on 16 vCPUs (AMD EPYC).", "pydefect, finite-size charge corrections, 72 runs: 2 to 5 s each on 4 vCPUs (AMD EPYC), summing to 3.0 min.", "Its runs, timed or not, include those on the perfect crystal, and the semilocal search for the defect's structures."]}}